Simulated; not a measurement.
{"property": "core-level binding energies and their shifts (XPS)", "surface": "bare CoSi₂(111), ending in a Si–Co–Si trilayer", "species": "F2 (fluorine), after a reaction on the surface. It is split into 2 × F (bonded to the surface's Si). Within the adsorbate 1 F–F bond opened. Within the slab 3 Co–Si bonds opened and 4 Co–Si bonds formed.", "structure_from": "r²SCAN+rVV10 in our DFT code relaxed it, after a search with a learned potential. That search was for the whole adsorbate and met this product on the way, so other products may lie lower, and the barrier to it wasn't calculated. In that functional it lies at -8.29 eV from the clean slab and the free adsorbate.", "series": ["Core levels of the products of the adsorption of the halogens on bare CoSi₂(111), ending in a Si–Co–Si trilayer, changing the halogen", "Core levels of the products of the adsorption of fluorinating gases on bare CoSi₂(111), ending in a Si–Co–Si trilayer, changing the gas", "Core levels of the products of the adsorption of F2 on bare silicides and aluminides, changing the compound"], "slab": "The slab was cut from the bulk crystal, with 3 Si–Co–Si trilayers. The lowest is held at the bulk's places. Here its cell has 54 Si, 27 Co and 2 F in all, on 1.10 nm², which makes 0.91 of the added species per nm².", "definition": "A binding energy is the energy that takes one electron out of that atom's core shell, with the other electrons relaxed and the nuclei held, as in the main line of an X-ray photoelectron spectrum (XPS). It counts from the Fermi level. For a shift from a gas, the clean face's work function is added. A shift is this line less the other, so that a positive one is a higher binding energy. Its initial-state part is the change in the depth of the shell's Kohn–Sham level without a hole, and its final-state part is the rest, which is negative where the hole is better screened. Satellites, multiplets and vibrations are left out.", "method": "Plane-wave PAW DFT in VASP 6.6.1, in r²SCAN, RPBE and PBEsol, all on that one structure, with a cutoff of 450 eV, real-space projectors, Gaussian smearing of 0.15 eV, a shifted 3×3 mesh, and the Coulomb kernel cut off across the vacuum. The PAW files are Si_GW, Co and F. Each energy is the difference of two self-consistent total energies, with and without the hole (ΔSCF). The hole is spherical and has no spin, and the rest of the core is frozen. The runs have no spin. The electron goes to the Fermi level. Our own classical correction, for a charge and its mirror image with the calculated dipole, takes out the repulsion of the hole's periodic images. Charges are Bader's, from critic2, and count the hole's own. They're only a rough guide to a shift, since a hole makes its atom's basin swell, and the border between two atoms of one element moves easily. So a species' gain of Bader electrons overstates what the hole draws from the slab, most of all where its atom is bonded to the surface. A bond here is a distance within about 0.4 Å of the sum of two covalent radii.", "scale": "The calculation gives only differences, so each functional is made to match one measured line of each element, which no shift depends on: F 1s at 694.31 eV in HF gas (as given by Beach, 1985); Si 2p3/2 at 107.1 eV in SiH4 gas (our estimate from the 107.3 eV that Ozaki et al., 2016 give for Si 2p, which we take for the doublet's centre); Co 2p3/2 at 778.06 eV from the Fermi level in CoTe₂ (as given by Shelke et al., 2025).", "known_errors": "Our lab check was on faces of metals, clean and with atoms or small molecules. r²SCAN missed 19 measured shifts of the substrate's own top atoms by 0.07 eV on average, or 20% of their mean size (RPBE by 0.06 eV and PBEsol by 0.06 eV), and by 0.1 at most, and had the right sign in 15 of the 15 of 0.2 eV or more. It missed 34 binding energies by 0.20 eV on average, or 0.05% (RPBE by 0.26 eV and PBEsol by 0.27 eV), and by 0.7 at most. In a change of those from one species or surface to another it missed by 0.29 eV, or 23% of the changes' mean size. That met our own marks. It had no case like this one, with such a species on this sort of substrate, so these values' errors may be larger. The scale of Co is set in a metallic crystal, and carries over to other materials less well. On such scales r²SCAN's binding energies of gases were off from measurements by -0.1 to +0.1 eV for Sn, -1.2 to -0.3 eV for Ti, -1.1 to -0.3 eV for Cr, +0.3 to +0.4 eV for Fe and +0.2 to +0.9 eV for Co (at most 0.3%), and no other element was tested. A distance between such a line and another element's has that error too, and shifts between like compounds should be surer. On the molecules by which we chose the PAW files, r²SCAN's shifts differed on average from those of all-electron PySCF, whose whole core relaxes, by 0.03 eV for F (3%; 8 molecules; 0.01 eV in the final-state part alone), 0.18 eV for Si (7%; 6 molecules; 0.11 eV in the final-state part alone) and 0.04 eV for Co (5%; 2 molecules; 0.17 eV in the final-state part alone). In tests on Al, Cu or Ru, a line moved by 0.02 eV on average and 0.07 at most with the holes twice as far apart, at the same coverage (6 holes, in PBEsol); by 0.01 eV on average and 0.02 at most with a finer k-mesh (6 holes, in PBEsol); by 0.04 eV on average and 0.14 at most with a cutoff of 600 eV and exact projectors (6 holes, in r²SCAN). At the top of a tall species the holes' distance moved one by 0.11 eV. No thicker slab of a metal was tested. No shift of a surface species from a free molecule was checked against measurements, and such a one also has the error of the face's vacuum level. The lines are for this coverage, and include the field of the species in the other cells. In three PBEsol tests outside metals, a quarter of the coverage moved a line by 0.14 to 0.37 eV, or 14 to 27% of the species' change to the vacuum level. A line also depends on its structure: bonds 0.02 Å shorter moved one molecule's Hf 4f by 0.22 eV.", "substrate": {"about": "Its own lines are of a hole in a supercell of 81 atoms of the bulk crystal, at the slab's calculated lattice. The scales' crystals have lattices of their own, so even a pure metal's line can differ a little from the one that sets its scale.", "binding_energy_eV": {"Co 2p3/2": {"r²SCAN": 778.54, "RPBE": 778.61, "PBEsol": 778.59}, "Si 2p3/2": {"r²SCAN": 99.39, "RPBE": 99.5, "PBEsol": 99.58}}, "clean_face's_work_function_eV": {"r²SCAN": 5.29, "RPBE": 5.06, "PBEsol": 5.2}, "work_function_with_the_species_in_r²SCAN_eV": 5.45}, "lines": [{"line": "F 1s", "atom": "F1", "which_is": "F, bonded to Si of the surface", "atoms_like_it_with_itself": 2, "bond_lengths_ang": {"surface Si": [1.6]}, "height_over_the_clean_face's_outermost_heavy_atom_ang": 1.5, "binding_energy_eV": {"r²SCAN": 684.79, "RPBE": 684.76, "PBEsol": 684.85}, "shifts": [{"from": "free F2's F bonded to F", "eV": {"r²SCAN": -6.67, "RPBE": -6.85, "PBEsol": -6.8}, "initial-state_part_in_r²SCAN_eV": -2.71, "final-state_part_in_r²SCAN_eV": -3.96}], "in_r²SCAN": {"bader_charge_without_and_with_the_hole_e": [-0.85, -0.08], "species'_gain_of_bader_electrons_with_the_hole": 0.25, "correction_for_the_hole's_images_already_included_eV": -0.02}}, {"line": "Si 2p3/2", "atom": "Si2", "which_is": "surface Si bonded to 2 Co and 3 Si, and to F of the species", "atoms_like_it_with_itself": 1, "bond_lengths_ang": {"Co": [2.22, 2.25], "Si": [2.55, 2.59, 2.6], "species F": [1.6]}, "height_over_the_clean_face's_outermost_heavy_atom_ang": 0.0, "binding_energy_eV": {"r²SCAN": 99.82, "RPBE": 99.88, "PBEsol": 99.96}, "shifts": [{"from": "the substrate's own line", "eV": {"r²SCAN": 0.43, "RPBE": 0.38, "PBEsol": 0.38}, "initial-state_part_in_r²SCAN_eV": 0.39, "final-state_part_in_r²SCAN_eV": 0.04}], "in_r²SCAN": {"bader_charge_without_and_with_the_hole_e": [1.12, 0.34], "correction_for_the_hole's_images_already_included_eV": 0.0}}, {"line": "Si 2p3/2", "atom": "Si3", "which_is": "surface Si bonded to 2 Co and 2 Si, and to F of the species", "atoms_like_it_with_itself": 1, "bond_lengths_ang": {"Co": [2.22, 2.24], "Si": [2.56, 2.59], "species F": [1.6]}, "height_over_the_clean_face's_outermost_heavy_atom_ang": 0.0, "binding_energy_eV": {"r²SCAN": 99.8, "RPBE": 99.86, "PBEsol": 99.94}, "shifts": [{"from": "the substrate's own line", "eV": {"r²SCAN": 0.41, "RPBE": 0.36, "PBEsol": 0.36}, "initial-state_part_in_r²SCAN_eV": 0.38, "final-state_part_in_r²SCAN_eV": 0.03}], "in_r²SCAN": {"bader_charge_without_and_with_the_hole_e": [1.13, 0.36], "correction_for_the_hole's_images_already_included_eV": 0.0}}], "agreement_of_the_functionals": {"shifts_whose_sign_they_agree_on": 3, "shifts_whose_sign_they_disagree_on": 0, "their_mean_span": "0.09 eV, or 4% of the shifts' mean size"}, "clean_face's_top_atoms'_binding_energies_in_r²SCAN_eV": ["Si bonded to 3 Co and 3 Si, 0.0 Å deep: 98.54", "Si bonded to 4 Co and 3 Si, 1.4 Å deep: 99.23", "Si bonded to 4 Co, 2.9 Å deep: 99.33"], "structure": {"about": "In Å, with z along the outward normal. The atoms with lines are numbered, and the rest of the species and the slab's nearest atoms follow.", "cell_ang": [[11.259, 0.0, 0.0], [-5.629, 9.75, 0.0], [0.0, 0.0, 20.0]], "atoms": ["F1 0.00 0.00 0.00", "Si2 3.29 -0.38 -1.47", "Si3 -0.54 -0.39 -1.45", "F 2.78 -0.01 -0.01", "Co 3.25 -2.49 -2.18", "Co -0.48 -2.49 -2.17", "Co -2.34 0.74 -2.17", "Co 5.11 0.74 -2.17", "Si 1.38 -1.34 -2.86", "Si 5.17 -1.43 -2.92", "Si -2.40 -1.43 -2.92", "Si 3.32 1.81 -2.88", "Si -0.55 1.80 -2.89"]}, "run_times": ["the ground state of a slab in VASP, in PBEsol and then RPBE and then r²SCAN (83 atoms): 1,392 s on 16 vCPUs (AMD EPYC).", "a core hole of a slab in VASP, in PBEsol and then RPBE and then r²SCAN, 3 runs (83 atoms): 827 to 1,910 s each on 16 vCPUs (AMD EPYC)."]}